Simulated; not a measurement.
{"material": "amorphous Sr₀.₈Hf₀.₂O₁.₂ on 4H-SiC", "family": "amorphous insulators on GaN and silicon carbide", "design": {"channel": "4H-SiC", "host": "Sr", "guest": "Hf", "share": 0.2, "nitrogen": 0}, "what": "one cell of amorphous Sr₀.₈Hf₀.₂O₁.₂", "formula": "Hf9Sr36O54", "method": "Quenched from the melt with the learned potential PET-MAD, which also gave the vibrations, and relaxed with its cell in r²SCAN (our DFT code). The gap with vibrations is from one snapshot, so its difference from the gap at rest is noisy. A gap is at Γ. It passes over one filled level for every 20 anions, and up to as many empty ones that are spread over fewer than ten atoms. Our DFT code is version 0.2.0, and VASP is version 6.6.1, in our patched build r10. PET-MAD gives forces in two ways, as the gradient of its energy and by a quicker direct prediction, which needn't agree with it. This cell was quenched with the gradient, and the glasses in the method's own check against measurements with the direct forces. The optical permittivity is from r²SCAN in VASP.", "check_against_measurements": {"summary": "Barriers for holes were compared with 18 photoemission values from three groups, mostly of simple oxides on GaN. A change of insulator within one group's values was 0.63 eV off, against 1.03 eV for predicting no change, but among the metal oxides alone it was hardly better than predicting no change. Barriers for electrons failed the same check (1.6 eV off, no better than no change), and oxynitrides, the interface's own dipole and the other properties are unchecked.", "properties": {"barrier for holes": {"bar": "missed, with an error in a change of 0.63 eV, where 0.5 was allowed and predicting no change gives 1.03", "least_change_taken_as_resolved": "0.65 eV"}}, "failed": {"barrier for electrons": "an error in a change of 1.63 eV, against a bar of 0.50 and 1.60 for predicting no change"}}, "known_limit": "Against 12 measured cases on GaN and SiC, ten of this method's conduction edges were within about 0.8 eV, as often high as low. MgO's was about 3 eV too low, and that of an oxide of Al and Ti 1.5 eV too high. So a change in the barrier for electrons between insulators was no better than predicting none.", "caveats": ["By our own rule, a cell is partly crystallised if its cations' strongest Bragg peak is over half a perfect crystal's. Glassy ones have 0.15 to 0.4 of it, and some lie between.", "The hybrid's gaps of these glasses can miss those of real films by about 2 eV either way. Silica's is 9.9 eV against a measured 8.9 (Afanas'ev and Stesmans, 2000), and MgO's barriers on GaN are 2.3 eV for holes and 0.1 for electrons, against a measured 1.2 and 2.8 (Supardan and colleagues, 2019)."], "quench_ps": 13.8, "partly_crystallised": false, "density_g_cm3": 4.939, "optical_permittivity_zz": 3.191, "gap_ev": {"r2scan": 2.942, "hse06": 3.869, "dielectric_dependent_pbe0": 5.131, "dielectric_dependent_pbe0_with_vibrations": 4.933}, "cations": {"Hf": {"anions_around": 5.111, "median_bond_angstrom": 2.031}, "Sr": {"anions_around": 5.25, "median_bond_angstrom": 2.507}}, "largest_force_left_ev_angstrom": 0.048, "structure_from_learned_potential": {"lattice_angstrom": [[12.364, 0.0, 0.0], [0.0, 12.364, 0.0], [0.0, 0.0, 12.364]], "sites_fractional": [["Hf", 0.0887, 0.6137, 0.5585], ["Hf", 0.3117, 0.8517, 0.2246], ["Hf", 0.7377, 0.3007, 0.6094], ["Sr", 0.0402, 0.6966, 0.8497], ["Sr", 0.31, 0.423, 0.5175], ["O", 0.0557, 0.8881, 0.8909], ["O", 0.7757, 0.1651, 0.6994], ["Sr", 0.3977, 0.3948, 0.262], ["O", 0.8665, 0.7302, 0.7524], ["O", 0.3052, 0.384, 0.9445], ["O", 0.389, 0.2324, 0.6829], ["O", 0.7849, 0.6002, 0.5642], ["O", 0.4412, 0.8229, 0.8278], ["Sr", 0.7029, 0.4274, 0.904], ["O", 0.4378, 0.8035, 0.3259], ["O", 0.7082, 0.9002, 0.5852], ["O", 0.605, 0.0529, 0.0651], ["O", 0.5956, 0.369, 0.5882], ["Sr", 0.7009, 0.1452, 0.9138], ["O", 0.6568, 0.8383, 0.1541], ["Sr", 0.4114, 0.0065, 0.7387], ["O", 0.8327, 0.3032, 0.9775], ["Hf", 0.7269, 0.2308, 0.3518], ["O", 0.1902, 0.888, 0.1147], ["Sr", 0.2035, 0.1556, 0.3118], ["O", 0.8219, 0.3194, 0.4754], ["Sr", 0.9509, 0.1283, 0.5699], ["Sr", 0.8665, 0.7974, 0.5593], ["O", 0.8429, 0.03, 0.0314], ["O", 0.3377, 0.2381, 0.1188], ["Sr", 0.5507, 0.8745, 0.4615], ["O", 0.3314, 0.5042, 0.6881], ["O", 0.0125, 0.5458, 0.6857], ["Sr", 0.341, 0.6881, 0.449], ["O", 0.8659, 0.8965, 0.2197], ["Sr", 0.9547, 0.3243, 0.8237], ["Sr", 0.4876, 0.2131, 0.5072], ["Sr", 0.2231, 0.1765, 0.5928], ["O", 0.5818, 0.282, 0.313], ["O", 0.5199, 0.0312, 0.5722], ["Sr", 0.9097, 0.2047, 0.1203], ["O", 0.916, 0.723, 0.0127], ["O", 0.6945, 0.5974, 0.7976], ["Sr", 0.1331, 0.9071, 0.5169], ["Sr", 0.9353, 0.4862, 0.059], ["Sr", 0.5962, 0.5591, 0.495], ["Sr", 0.5479, 0.8804, 0.9874], ["O", 0.4996, 0.7243, 0.5722], ["Sr", 0.3453, 0.6937, 0.7173], ["O", 0.4251, 0.5221, 0.4056], ["O", 0.7105, 0.8115, 0.9061], ["Sr", 0.2312, 0.0708, 0.0772], ["O", 0.6933, 0.5875, 0.3196], ["O", 0.4925, 0.5083, 0.1395], ["O", 0.1608, 0.5209, 0.4545], ["O", 0.2285, 0.6468, 0.8816], ["O", 0.3864, 0.769, 0.0996], ["Sr", 0.4761, 0.3868, 0.7425], ["Sr", 0.1218, 0.6051, 0.2805], ["Sr", 0.2689, 0.8352, 0.9413], ["O", 0.7345, 0.5776, 0.0491], ["O", 0.6855, 0.1634, 0.5069], ["O", 0.5756, 0.2904, 0.8819], ["O", 0.2128, 0.7764, 0.3261], ["O", 0.2442, 0.9917, 0.646], ["Hf", 0.2016, 0.3419, 0.0682], ["Sr", 0.8637, 0.5065, 0.3964], ["Sr", 0.5404, 0.6845, 0.2129], ["Sr", 0.4062, 0.2194, 0.9265], ["O", 0.8123, 0.3191, 0.2498], ["O", 0.3389, 0.013, 0.2394], ["O", 0.9663, 0.9482, 0.6389], ["Sr", 0.9984, 0.8875, 0.079], ["O", 0.2246, 0.467, 0.1627], ["O", 0.1923, 0.7256, 0.5965], ["O", 0.0815, 0.3878, 0.968], ["O", 0.3219, 0.2576, 0.4158], ["O", 0.9895, 0.6816, 0.4602], ["Sr", 0.6675, 0.4473, 0.187], ["Hf", 0.6668, 0.0441, 0.6352], ["Hf", 0.7861, 0.673, 0.9295], ["Sr", 0.868, 0.9179, 0.8222], ["O", 0.1024, 0.0935, 0.4564], ["O", 0.0627, 0.2085, 0.7098], ["O", 0.1088, 0.2166, 0.1333], ["O", 0.2997, 0.0467, 0.9039], ["O", 0.9468, 0.5652, 0.2321], ["O", 0.7232, 0.0921, 0.2696], ["Sr", 0.6159, 0.7776, 0.7326], ["Hf", 0.7438, 0.9755, 0.153], ["O", 0.8048, 0.4016, 0.7171], ["Hf", 0.8378, 0.5674, 0.7112], ["Sr", 0.8154, 0.709, 0.2056], ["Sr", 0.1254, 0.0331, 0.7879], ["Sr", 0.1907, 0.4646, 0.8115], ["Sr", 0.3486, 0.5696, 0.0303], ["Sr", 0.4981, 0.1275, 0.2031], ["O", 0.8913, 0.5438, 0.8763], ["O", 0.6232, 0.0087, 0.7836]]}, "structure_after_r2scan": {"lattice_angstrom": [[12.577, 0.033, -0.076], [0.033, 12.246, -0.083], [-0.076, -0.083, 12.279]], "sites_fractional": [["Hf", 0.0897, 0.6236, 0.5556], ["Hf", 0.3128, 0.8563, 0.2234], ["Hf", 0.7395, 0.2975, 0.6101], ["Sr", 0.0386, 0.6945, 0.8568], ["Sr", 0.2967, 0.4313, 0.5111], ["O", 0.0531, 0.8885, 0.896], ["O", 0.7709, 0.1657, 0.7063], ["Sr", 0.3982, 0.3976, 0.2623], ["O", 0.864, 0.7318, 0.7609], ["O", 0.2975, 0.3848, 0.9441], ["O", 0.3942, 0.2196, 0.6915], ["O", 0.7982, 0.598, 0.5578], ["O", 0.443, 0.8177, 0.8293], ["Sr", 0.7072, 0.4256, 0.8965], ["O", 0.4408, 0.814, 0.3245], ["O", 0.713, 0.904, 0.594], ["O", 0.6076, 0.052, 0.0731], ["O", 0.6, 0.3686, 0.5915], ["Sr", 0.693, 0.1456, 0.9211], ["O", 0.6565, 0.8391, 0.1636], ["Sr", 0.4099, 0.9995, 0.7333], ["O", 0.8301, 0.3013, 0.9832], ["Hf", 0.7255, 0.2312, 0.3531], ["O", 0.1894, 0.8844, 0.1144], ["Sr", 0.2011, 0.1625, 0.3103], ["O", 0.8252, 0.3106, 0.4776], ["Sr", 0.9547, 0.1277, 0.5656], ["Sr", 0.8704, 0.8019, 0.5682], ["O", 0.8407, 0.0259, 0.0303], ["O", 0.3277, 0.2377, 0.1153], ["Sr", 0.5672, 0.8737, 0.4548], ["O", 0.3304, 0.493, 0.6897], ["O", 0.0142, 0.5628, 0.685], ["Sr", 0.3524, 0.7009, 0.4509], ["O", 0.8663, 0.8931, 0.2213], ["Sr", 0.9533, 0.3139, 0.8295], ["Sr", 0.4869, 0.2124, 0.5077], ["Sr", 0.2266, 0.1725, 0.5938], ["O", 0.5788, 0.2743, 0.3105], ["O", 0.5214, 0.0266, 0.5682], ["Sr", 0.9023, 0.203, 0.1315], ["O", 0.9148, 0.7195, 0.0162], ["O", 0.6984, 0.5967, 0.7917], ["Sr", 0.1343, 0.8996, 0.4997], ["Sr", 0.9317, 0.484, 0.0596], ["Sr", 0.6007, 0.5568, 0.4934], ["Sr", 0.5472, 0.8787, 0.9915], ["O", 0.5121, 0.7252, 0.5685], ["Sr", 0.3498, 0.6838, 0.721], ["O", 0.4217, 0.5255, 0.4096], ["O", 0.7102, 0.8127, 0.9129], ["Sr", 0.2193, 0.0707, 0.0705], ["O", 0.6903, 0.5824, 0.3154], ["O", 0.4879, 0.5105, 0.1411], ["O", 0.1374, 0.5158, 0.4499], ["O", 0.2286, 0.6468, 0.8783], ["O", 0.3874, 0.7717, 0.0985], ["Sr", 0.4772, 0.3834, 0.7413], ["Sr", 0.1203, 0.6131, 0.2794], ["Sr", 0.2714, 0.8354, 0.9406], ["O", 0.734, 0.5742, 0.0439], ["O", 0.6821, 0.1624, 0.5071], ["O", 0.5695, 0.2953, 0.8924], ["O", 0.2193, 0.7831, 0.3288], ["O", 0.2456, 0.9847, 0.6366], ["Hf", 0.1976, 0.3445, 0.0678], ["Sr", 0.8622, 0.4925, 0.3877], ["Sr", 0.5395, 0.6871, 0.2135], ["Sr", 0.3959, 0.2189, 0.9148], ["O", 0.8048, 0.3298, 0.2564], ["O", 0.3316, 0.0192, 0.2338], ["O", 0.9722, 0.9515, 0.6456], ["Sr", 0.9989, 0.8843, 0.0846], ["O", 0.2251, 0.4706, 0.1641], ["O", 0.2094, 0.7162, 0.592], ["O", 0.079, 0.3913, 0.9662], ["O", 0.3216, 0.2606, 0.4199], ["O", 0.0106, 0.7214, 0.4653], ["Sr", 0.6615, 0.4433, 0.1761], ["Hf", 0.6624, 0.0464, 0.6403], ["Hf", 0.7872, 0.6729, 0.927], ["Sr", 0.8672, 0.9217, 0.8326], ["O", 0.1036, 0.0944, 0.4535], ["O", 0.0664, 0.205, 0.7097], ["O", 0.1018, 0.2219, 0.1333], ["O", 0.2986, 0.0407, 0.9015], ["O", 0.9475, 0.5665, 0.2348], ["O", 0.7524, 0.0987, 0.2664], ["Sr", 0.6167, 0.7802, 0.7343], ["Hf", 0.7469, 0.9739, 0.1538], ["O", 0.8136, 0.3995, 0.714], ["Hf", 0.8432, 0.567, 0.7093], ["Sr", 0.8124, 0.7057, 0.2051], ["Sr", 0.1208, 0.0194, 0.7744], ["Sr", 0.1856, 0.4628, 0.8084], ["Sr", 0.3461, 0.5696, 0.0298], ["Sr", 0.4843, 0.1308, 0.1953], ["O", 0.8923, 0.54, 0.8747], ["O", 0.6152, 0.0104, 0.7869]]}, "run_times": ["r²SCAN and HSE06 on the channel's crystal in our DFT code (8 atoms): 8 s on 16 vCPUs (Intel Xeon).", "melt and quench of the insulator on the channel with PET-MAD, 10 runs (268 atoms): 705 to 1,721 s each on 16 vCPUs (AMD EPYC, Intel Xeon).", "r²SCAN relaxation of the stack in our DFT code, 10 runs (364 atoms): 323 to 505 s each on 16 vCPUs (AMD EPYC, Intel Xeon).", "melt, quench and vibrations of the glass with PET-MAD, on its energy's gradient, 6 runs (99 atoms): 3,194 to 3,495 s each on 4 vCPUs (AMD EPYC).", "r²SCAN relaxation of the glass in our DFT code, 6 runs (99 atoms): 120 to 532 s each on 16 vCPUs (AMD EPYC).", "levels of the glass in our DFT code, once with HSE06 and twice with dielectric-dependent PBE0, 6 runs (99 atoms): 328 to 472 s each on 16 vCPUs (AMD EPYC)."]}